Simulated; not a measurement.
{"formula": "RbCuPu2S4", "space_group": "Cmcm", "property": "electric field gradients and quadrupole couplings", "method": {"name": "r²SCAN", "program": "dft", "known_error": "In our tests on 74 crystals, none a known magnet or with a U, 83 quadrupole couplings lay typically 10% from the measured ones, but small ones can be far off, and in four salts with nearly degenerate d orbitals Fe's Mössbauer splittings were mostly 1.6 to 3 times too large."}, "notes": ["The gradients are for atoms at rest. Vzz is the tensor's principal value of largest size. A coupling is the size of eQVzz/h, for the isotope's tabulated quadrupole moment Q (Stone, IAEA, INDC(NDS)-0833, 2021). A site's number counts its element's sites in the structure's order.", "Spin–orbit coupling is left out, which can move the gradients at and beside Pu. In our tests it moved some heavy elements' by next to nothing, and Bi's in Bi₂Se₃ by over half.", "The gradients are those of the magnetic state, whose order, uneven filling of the orbitals or slight distortion can give a site a gradient or an asymmetry that the structure's symmetry forbids. Where it makes a site's atoms differ, the largest is given. An NQR line leaves out the hyperfine field of that order, which would split it.", "The remaining notes are on the crystal's structure and ground state.", "A partly filled 5f shell has several states in r²SCAN, and a calculation can end in one that is up to 0.1 eV per atom above the lowest, with another gap and another ranking of the magnetic orders.", "r²SCAN puts the filled 5f levels of plutonium too high and the empty ones too low, so the real gap may be much wider than r²SCAN's.", "r²SCAN can choose the wrong magnetic order, or give one to a crystal that really has none."], "caution": "The crystal's structure or ground state is in some doubt; see the notes after the results.", "structure": {"cell": {"a": 4.04, "b": 14.091, "c": 13.829}, "sites": [["Rb", "4c", 0, 0.1067, 0.25], ["Cu", "4c", 0, 0.8349, 0.25], ["Pu", "8f", 0, 0.3673, 0.0593], ["S", "4a", 0, 0, 0], ["S", "4c", 0, 0.424, 0.25], ["S", "8f", 0, 0.2574, 0.6113]], "relaxed_in": "r²SCAN", "starting_structure": "a calculated one from the Alexandria database"}, "values": {"sites": {"Rb": {"Vzz_1e21_V_per_m2": -2.07, "asymmetry": 0.18, "isotope": "87Rb", "quadrupole_coupling_size_MHz": 6.69, "highest_NQR_line_MHz": 3.36}, "Cu": {"Vzz_1e21_V_per_m2": -1.95, "asymmetry": 0.63, "Vzz_axis": "along a", "isotope": "63Cu", "quadrupole_coupling_size_MHz": 10.4, "highest_NQR_line_MHz": 5.52}, "Pu": {"Vzz_1e21_V_per_m2": null}, "S1": {"Vzz_1e21_V_per_m2": -1.23, "asymmetry": 0.56, "isotope": "33S", "quadrupole_coupling_size_MHz": 2.07, "highest_NQR_line_MHz": 1.09}, "S2": {"Vzz_1e21_V_per_m2": 5.97, "asymmetry": 0.56, "isotope": "33S", "quadrupole_coupling_size_MHz": 10.0, "highest_NQR_line_MHz": 5.26}, "S3": {"Vzz_1e21_V_per_m2": 3.31, "asymmetry": 0.11, "isotope": "33S", "quadrupole_coupling_size_MHz": 5.55, "highest_NQR_line_MHz": 2.78}}}, "ground_state": {"method": "r²SCAN", "program": "dft", "energy_above_hull_meV_per_atom": 0, "magnetic_order": "antiferromagnetic"}, "notes_on_the_results": {"notes": ["In 10²¹ V/m², Vzz comes out as +9.93 (asymmetry 0.51) at Pu. That isn't given as a value, since the f shell may be partly filled, and this calculation can't be relied on for which of its orbitals are filled.", "By Löwdin's projections, Cu's d orbitals hold 9.75 electrons, and dxy + dx²−y² − (dxz + dyz)/2 − dz² is −0.03, with z along the axis of Vzz. These counts move charge from anions to cations, so they compare only between sites with like neighbours, and to about 0.03 electron. A positive imbalance makes Vzz more positive, but uneven p orbitals, which aren't counted, often outweigh it.", "The remaining notes are on the crystal's structure and ground state.", "The ground state's moments on plutonium are the spins alone, without the orbital moments that spin–orbit coupling brings. The real moments on plutonium, and their order, may be quite different, or they may vanish.", "The ground state's band edges weren't searched for again with spin–orbit coupling, so its gap with that may be too wide."]}, "run_times": {"this_property": ["r²SCAN single point with electric field gradients (32 atoms, 48 k-points, spin-polarised): 72 s on 16 vCPUs (AMD EPYC).", "r²SCAN single point (32 atoms, 48 k-points, spin-polarised): 2.2 min on 16 vCPUs (Intel Xeon).", "Together these used 54 vCPU-minutes."]}}